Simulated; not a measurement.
{"formula": "Rb2Tl2CdF6", "space_group": "C2/m", "property": "spin–orbit splittings at the band edges", "method": {"name": "r²SCAN with spin–orbit coupling", "program": "dft", "known_error": "In our tests on 11 semiconductors with no atom heavier than tellurium, r²SCAN's split-off energies were typically 5% under the measured ones (in Carrier and Wei, arXiv:cond-mat/0403409), while its gaps are usually too narrow, and its spin splittings have had only one test against measurement (Sakano et al., arXiv:1205.3005)."}, "notes": ["The bands, and so the gap, were made self-consistent with spin–orbit coupling, with no atom moved.", "The crystal has an inversion, which with time reversal keeps every level twofold, so no band's spins are split.", "Coordinates of k are in the reciprocal axes of the conventional cell.", "The remaining notes are on the crystal's structure and ground state.", "Without spin–orbit coupling, the gap in r²SCAN of a halide of Tl or Pb is typically about 10% too narrow.", "With spin–orbit coupling a gap in r²SCAN is usually too narrow, so it needn't be nearer the real one than the gap without."], "values": {"r²SCAN_gap_without_the_coupling_eV": 4.11, "r²SCAN_gap_with_the_coupling_eV": 3.98, "valence_top_at": "zone-boundary point k = (0, 0, 0.5)", "conduction_bottom_at": "zone-boundary point k = (0, 0, 0.5)", "valence_spin_splitting_meV": 0, "valence_spin_splitting_coefficient_α_eV_Å": 0, "conduction_spin_splitting_meV": 0, "conduction_spin_splitting_coefficient_α_eV_Å": 0}, "structure": {"cell": {"a": 6.883, "b": 11.385, "c": 6.434, "beta": 106.61}, "sites": [["Rb", "4g", 0, 0.3453, 0], ["Tl", "4h", 0, 0.1682, 0.5], ["Cd", "2a", 0, 0, 0], ["F", "4i", 0.1833, 0, 0.7526], ["F", "8j", 0.1894, 0.143, 0.1931]], "relaxed_in": "r²SCAN", "starting_structure": "a calculated one from the Alexandria database"}, "ground_state": {"method": "r²SCAN", "program": "dft", "energy_above_hull_meV_per_atom": 62, "magnetic_order": "none"}, "notes_on_the_results": {"notes": ["Without the coupling, neither edge is a threefold level that lies clear of the other bands, so no split-off energy is given."]}, "run_times": {"this_property": ["r²SCAN+SOC single point with band energies (11 atoms, 36 k-points, with a search for the band edges over many further k-points): 21 s on 16 vCPUs (Intel Xeon)."]}}